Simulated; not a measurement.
{"formula": "NbRh", "space_group": "Pmma", "property": "Bader charges", "method": {"name": "r²SCAN, with Bader's analysis of the density", "program": "our DFT code", "known_error": "In our tests on over 100 crystals, our DFT code's and VASP's mean charges of an element differed by 0.01 e in the median, and by about 0.3 e at most, in perchlorates, where our DFT code's match a calculation with all the electrons."}, "notes": ["A Bader charge is not an oxidation state: in a salt it's usually smaller, and in an alloy it also counts how the atoms share the space.", "Our own script averages the atoms' charges, and gives any maximum of the density on a bond between two like atoms of a non-metal or metalloid to those atoms.", "Electrons between the atoms, as in an electride, count as an atom's unless the density has a maximum there.", "The remaining notes are on the crystal's structure and ground state.", "A real form can lie above another if it is made at high pressure or temperature. DFT can also misrank two forms, as r²SCAN puts rutile above anatase, and hcp Co above bcc."], "caution": "The crystal's structure or ground state is in some doubt; see the notes after the results.", "structure": {"cell": {"a": 4.563, "b": 2.816, "c": 4.894}, "sites": [["Nb", "2e", 0.25, 0, 0.1992], ["Rh", "2f", 0.25, 0.5, 0.6884]], "relaxed_in": "r²SCAN", "starting_structure": "a measured one from the Crystallography Open Database"}, "values": {"mean_charges_e": {"Nb": 1.09, "Rh": -1.09}, "mean_basin_volumes_Å3": {"Nb": 13.6, "Rh": 17.9}}, "ground_state": {"method": "r²SCAN", "program": "our DFT code", "energy_above_hull_meV_per_atom": 25, "magnetic_order": "none", "kind_of_order_is_decided_in_this_method": false}, "notes_on_the_results": {"notes": ["The remaining notes are on the crystal's structure and ground state.", "Another structure of this formula, a measured one (COD 2310202) in space group P4/mmm, lies 25 meV per atom below the crystal."]}, "run_times": {"this_property": ["Our DFT code, r²SCAN single point with Bader charges (4 atoms, 3,366 k-points): 28 s on 4 vCPUs (Intel Xeon)."]}}